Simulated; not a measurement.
{"formula": "TiPdAuZn", "space_group": "F-43m", "property": "Bader charges", "method": {"name": "r²SCAN, with Bader's analysis of the density", "program": "our DFT code", "known_error": "In our tests on over 100 crystals, our DFT code's and VASP's mean charges of an element differed by 0.01 e in the median, and by about 0.3 e at most, in perchlorates, where our DFT code's match a calculation with all the electrons."}, "notes": ["A Bader charge is not an oxidation state: in a salt it's usually smaller, and in an alloy it also counts how the atoms share the space.", "Our own script averages the atoms' charges, and gives any maximum of the density on a bond between two like atoms of a non-metal or metalloid to those atoms.", "Electrons between the atoms, as in an electride, count as an atom's unless the density has a maximum there.", "The values leave out spin–orbit coupling."], "values": {"mean_charges_e": {"Ti": 1.56, "Pd": -0.81, "Au": -1.13, "Zn": 0.38}, "mean_basin_volumes_Å3": {"Ti": 9.8, "Pd": 18.6, "Au": 21.3, "Zn": 12.1}}, "structure": {"cell": {"a": 6.276}, "sites": [["Ti", "4a", 0, 0, 0], ["Pd", "4c", 0.25, 0.25, 0.25], ["Au", "4d", 0.75, 0.75, 0.75], ["Zn", "4b", 0.5, 0.5, 0.5]], "relaxed_in": "r²SCAN", "starting_structure": "a calculated one from the Open Quantum Materials Database"}, "ground_state": {"method": "r²SCAN", "program": "our DFT code", "energy_above_hull_meV_per_atom": 56, "magnetic_order": "none"}, "run_times": {"this_property": ["Our DFT code, r²SCAN single point with Bader charges (4 atoms, 15×15×15 k-mesh): 14 s on 4 vCPUs (AMD EPYC)."]}}